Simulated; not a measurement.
{"formula": "Ta2CoIrGe2", "space_group": "Pm", "property": "band gap", "method": {"name": "HSE06, without phonons or spin–orbit coupling, but for the values that name the coupling", "program": "dft", "known_error": "In our tests on eight compounds of Cr, Fe, Co or Ni without moments, HSE06's gap was always wider than the measured one, by 0.5 to 2.3 eV, about as much as it lay above plain r²SCAN's."}, "notes": ["In our tests on eight semiconductors of Ru or Ir, HSE06's gaps were 0.3 eV wider than measured on average, and r²SCAN's were the nearer in six.", "The change that spin–orbit coupling makes to the gap is from HSE06 made self-consistent with it.", "HSE06's band edges weren't searched for again with the coupling, so its gap with that may really be narrower.", "Coordinates of k are in the reciprocal axes of the conventional cell.", "The remaining notes are on the crystal's structure and ground state.", "r²SCAN puts the magnetic metals Cr, Fe and Co too low in energy beside many of their compounds, so one that has been made can seem unstable, most of all where that element is among its competing phases."], "caution": "The crystal's structure or ground state is in some doubt; see the notes after the results.", "structure": {"cell": {"a": 7.158, "b": 4.116, "c": 13.672, "beta": 99.72}, "sites": [["Ta", "1a", 0, 0, 0], ["Ta", "1a", 0.2389, 0, 0.7496], ["Ta", "1a", 0.488, 0, 0.5028], ["Ta", "1a", 0.7456, 0, 0.2417], ["Ta", "1b", 0.0089, 0.5, 0.5052], ["Ta", "1b", 0.2447, 0.5, 0.241], ["Ta", "1b", 0.5026, 0.5, 0.0056], ["Ta", "1b", 0.7635, 0.5, 0.758], ["Co", "1a", 0.1853, 0, 0.5658], ["Co", "1a", 0.688, 0, 0.0612], ["Co", "1a", 0.9407, 0, 0.817], ["Co", "1b", 0.1856, 0.5, 0.0598], ["Ir", "1a", 0.4331, 0, 0.3095], ["Ir", "1b", 0.4377, 0.5, 0.8155], ["Ir", "1b", 0.6877, 0.5, 0.5671], ["Ir", "1b", 0.9359, 0.5, 0.311], ["Ge", "1a", 0.1238, 0, 0.3817], ["Ge", "1a", 0.3704, 0, 0.1169], ["Ge", "1a", 0.6362, 0, 0.8804], ["Ge", "1a", 0.8834, 0, 0.6315], ["Ge", "1b", 0.12, 0.5, 0.8794], ["Ge", "1b", 0.3652, 0.5, 0.6258], ["Ge", "1b", 0.6238, 0.5, 0.3769], ["Ge", "1b", 0.8732, 0.5, 0.1173]], "relaxed_in": "r²SCAN", "starting_structure": "a calculated one from the Open Quantum Materials Database"}, "values": {"band_gap_eV": 1.57, "gap_type": "indirect", "valence_top_at": "Γ", "conduction_bottom_at": "zone-boundary point k = (0.5, 0.5, 0)", "least_direct_gap_eV": 1.7, "least_direct_gap_at": "zone-boundary point k = (0.5, 0.5, −0.5)", "band_gap_with_spin_orbit_eV": 1.44, "least_direct_gap_with_spin_orbit_eV": 1.58}, "ground_state": {"method": "r²SCAN", "program": "dft", "energy_above_hull_meV_per_atom": 29, "band_gap_eV": 1.25, "band_gap_with_spin_orbit_eV": 1.08, "magnetic_order": "none"}, "notes_on_the_results": {"notes": ["The remaining notes are on the crystal's structure and ground state.", "The ground state's band edges weren't searched for again with spin–orbit coupling, so its gap with that may be too wide."]}, "run_times": {"this_property": ["HSE06 single point with band energies (24 atoms, 40 k-points, bands at 4 k-points): 47 s on 32 vCPUs (Intel Xeon).", "HSE06 single point with band energies (24 atoms, 8 k-points, bands at 1 k-point): 26 s on 16 vCPUs (Intel Xeon).", "HSE06+SOC single point with band energies (24 atoms, 8 k-points, bands at 1 k-point): 2.4 min on 32 vCPUs (Intel Xeon).", "Together these used 1.8 vCPU-hours."]}}